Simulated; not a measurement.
{"formula": "Ca3Ti2O7", "space_group": "Pbcn", "property": "spin–orbit splittings at the band edges", "method": {"name": "r²SCAN with spin–orbit coupling", "program": "dft", "known_error": "In our tests on 11 semiconductors with no atom heavier than tellurium, r²SCAN's split-off energies were typically 5% under the measured ones (in Carrier and Wei, arXiv:cond-mat/0403409), while its gaps are usually too narrow, and its spin splittings have had only one test against measurement (Sakano et al., arXiv:1205.3005)."}, "notes": ["The bands, and so the gap, were made self-consistent with spin–orbit coupling, with no atom moved.", "The crystal has an inversion, which with time reversal keeps every level twofold, so no band's spins are split.", "Coordinates of k are in the reciprocal axes of the conventional cell.", "The remaining notes are on the crystal's structure and ground state.", "The gap in r²SCAN is typically 20 to 30% too narrow, by our tests."], "values": {"r²SCAN_gap_without_the_coupling_eV": 2.98, "r²SCAN_gap_with_the_coupling_eV": 2.98, "valence_top_at": "near k = (0.37, 0.5, 0.38)", "conduction_bottom_at": "Γ", "valence_spin_splitting_meV": 0, "valence_spin_splitting_coefficient_α_eV_Å": 0, "conduction_spin_splitting_meV": 0, "conduction_spin_splitting_coefficient_α_eV_Å": 0}, "measured": ["Measured on Ca3Ti2O7 (Cmc21): band gap 3.94 eV (single crystal, 300 K, optical absorption)."], "structure": {"cell": {"a": 19.368, "b": 5.44, "c": 5.439}, "sites": [["Ca", "4c", 0, 0.245, 0.25], ["Ca", "8d", 0.1874, 0.2598, 0.2068], ["Ti", "8d", 0.0998, 0.2521, 0.7318], ["O", "4c", 0, 0.8155, 0.25], ["O", "8d", 0.0857, 0.4633, 0.0376], ["O", "8d", 0.1111, 0.04, 0.4594], ["O", "8d", 0.1978, 0.3119, 0.7671]], "relaxed_in": "r²SCAN", "starting_structure": "a calculated one from the Open Quantum Materials Database"}, "ground_state": {"method": "r²SCAN", "program": "dft", "energy_above_hull_meV_per_atom": 13, "magnetic_order": "none"}, "notes_on_the_results": {"notes": ["Without the coupling, neither edge is a threefold level that lies clear of the other bands, so no split-off energy is given."]}, "run_times": {"this_property": ["r²SCAN+SOC single point with band energies (48 atoms, 18 k-points, with a search for the band edges over many further k-points): 63 s on 16 vCPUs (AMD EPYC)."]}}